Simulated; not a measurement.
{"formula": "SiO2", "space_group": "Fd-3m", "property": "surface energy and band edges", "of": {"face": "(1 1 1)", "termination": "half a plane of O, with Si at 1.60 Å beneath it as cut"}, "method": {"name": "r²SCAN on a slab, with HSE06 for the band edges that are marked so", "program": "dft", "known_error": "In our tests on ten faces, ionisation energies were on average 0.4 eV off in HSE06 and 0.8 in r²SCAN, and up to 1.1 and 1.7 too low (MgO), and seven faces' affinities 0.3 and 0.4 eV off on average, and up to 0.9 and 1.2; the surface energy is untested."}, "notes": ["The cut parts groups that share a corner in the crystal, and leaves the bridging O on only one of them. Such a face may bond again in a way that wasn't found, and lie much lower.", "The band edges are the crystal's own, and leave out the face's states in the gap.", "The cut leaves half of one plane on each side, and a face that ends in a whole plane can have very different values.", "The cut breaks 4.2 Si–O (1.60 Å) bonds per nm², for the two new faces together.", "The slab is bare and stoichiometric. A learned potential (PET-OMat) chose its cut and starting positions, from which r²SCAN relaxed it, with its middle held. A reconstruction may have been missed.", "The remaining notes are on the crystal's structure and ground state.", "The gap in r²SCAN is typically 20 to 30% too narrow, by our tests."], "caution": "Some of these results are doubtful; see the notes after them.", "structure": {"origin_choice": 2, "cell": {"a": 7.401}, "sites": [["Si", "8a", 0.125, 0.125, 0.125], ["O", "16c", 0, 0, 0]], "relaxed_in": "r²SCAN", "starting_structure": "a calculated one from the Materials Project", "slab": {"atoms": 72, "thickness_A": 25.6, "surface_cell": {"a": 5.23, "b": 9.06, "gamma": 90.0}}}, "values": {"surface_energy_J_per_m2": 1.86, "ionisation_energy_eV": 10.47, "electron_affinity_eV": 4.42, "ionisation_energy_hse06_eV": 11.39, "electron_affinity_hse06_eV": 4.22, "gap_at_face_eV": 1.34, "filled_surface_states_above_valence_top_eV": 3.6, "empty_surface_states_below_conduction_bottom_eV": 1.11, "tensile_surface_stress_averaged_over_directions_N_per_m": 2.4, "outer_atoms_move_out_from_slab_middle_A": {"O": -0.37}}, "measured": ["Measured on SiO2 (amorphous): electron affinity 0.9 eV (298 K).", "Measured on SiO2 (phase not stated): electron affinity 0.9 eV.", "Measured on SiO2 (amorphous): ionisation energy 9.4 eV.", "Measured on SiO2 (amorphous, fused silica): mean surface energy 0.3 J/m² (approximate, solid-vapour).", "Measured on SiO2 (phase not stated): mean surface energy 0.287 J/m².", "Measured on SiO2 (phase not stated): mean surface energy 0.2577 J/m² (powder, filler surface in air, sum of dispersion and polar components, gravimetric wetting measurement)."], "ground_state": {"method": "r²SCAN", "program": "dft", "energy_above_hull_meV_per_atom": 25, "magnetic_order": "none"}, "notes_on_the_results": {"notes": ["The face's states suggest that broken Si–O bonds are left dangling, and a face that rebonds can have a far lower energy and other band edges.", "The gap is wider than any in our tests, so the band edges may be off by more than in those.", "The surface stress isn't converged with thickness: a thinner slab gives 1.3 N/m.", "The remaining notes are on the crystal's structure and ground state.", "The crystal lies 25 meV per atom above another structure of this formula, a measured one (COD 9005017) in space group P3_221."]}, "run_times": {"this_property": ["The learned potential PET-OMat, first guess at the structure, which DFT may not use (6 atoms): 9 s on 4 vCPUs (Intel Xeon).", "The learned potential PET-OMat, screening and relaxations of candidate slabs, 3 runs (at most 128 atoms): from 2.1 min (1 face) to 10 min (7 faces) on 16 vCPUs (AMD EPYC), summing to 15 min.", "r²SCAN relaxation in a fixed cell, 6 runs (cell with vacuum): from 20 s (24 atoms, 16 k-points, 8 steps) to 59 s (36 atoms, 16 k-points, 14 steps) on 16 vCPUs (AMD EPYC), summing to 3.6 min.", "r²SCAN single point, 2 runs (12 k-points, cell with vacuum): 15 s (48 atoms) and 23 s (72 atoms) on 16 vCPUs (AMD EPYC).", "r²SCAN single point, 10 runs: from 6 s (6 atoms, 112 k-points) to 53 s (42 atoms, 12 k-points, cell with vacuum) on 4 vCPUs (AMD EPYC), summing to 4.4 min.", "r²SCAN single point with band energies, 3 runs (cell with vacuum): from 34 s (36 atoms, 16 k-points, bands at 28 k-points) to 42 s (42 atoms, 12 k-points, bands at 22 k-points) on 16 vCPUs (AMD EPYC), summing to 1.9 min.", "r²SCAN single point with band energies (6 atoms, 4×4×4 k-mesh, bands at 1 k-point): 4 s on 4 vCPUs (AMD EPYC).", "HSE06 single point (6 atoms, 4×4×4 k-mesh): 5 s on 16 vCPUs (AMD EPYC).", "HSE06 single point, 3 runs (cell with vacuum): from 1.8 min (24 atoms, 9 k-points) to 10 min (48 atoms, 6 k-points) on 16 vCPUs (AMD EPYC), summing to 15 min.", "Together these used 10 vCPU-hours.", "These runs were for 3 cuts of its faces together."]}}